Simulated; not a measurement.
{"formula": "HfCrSi", "space_group": "Pnma", "property": "Raman spectrum", "method": {"name": "harmonic modes at Γ, from force constants by displacements in r²SCAN", "program": "The DFT code, with our own scripts for the modes and their symmetries", "known_error": "In our tests on 8 metals, half of 23 measured Raman lines were met within 2.1%, but three were 13 to 15% off."}, "notes": ["Only a few kinds of bond are examined in naming a mode's motion, so it may also stretch others.", "The lines' areas aren't calculated.", "Scattering by magnons is left out.", "The k-points can move a metal's low modes far: in our tests a denser mesh raised one by half in one metal, and made a large imaginary one real in another.", "The values leave out spin–orbit coupling.", "The remaining notes are on the crystal's structure and ground state.", "r²SCAN puts the magnetic metals Cr, Fe and Co too low in energy beside many of their compounds, so one that has been made can seem unstable, most of all where that element is among its competing phases.", "r²SCAN can give a metal moments that are too large, or that the real one lacks, and can choose the wrong order.", "r²SCAN's large moments on Cr made several metals' volumes over 5% too large in our tests."], "caution": "Some of these results are doubtful; see the notes after them.", "values": {"lines_allowed_by_symmetry": 18, "strongest_line_cm-1": null, "strongest_line_percent_of_area": null, "strongest_line_efficiency_1e-9_per_cm_per_sr": null, "total_efficiency_1e-9_per_cm_per_sr": null, "lines": [{"frequency_cm-1": 104, "symmetry": "Ag", "kinetic_energy_and_motion": "Hf 87%"}, {"frequency_cm-1": 109, "symmetry": "B1g", "kinetic_energy_and_motion": "Hf 92%"}, {"frequency_cm-1": 115, "symmetry": "Ag", "kinetic_energy_and_motion": "Hf 85%"}, {"frequency_cm-1": 127, "symmetry": "B2g", "kinetic_energy_and_motion": "Hf 99%"}, {"frequency_cm-1": 139, "symmetry": "B3g", "kinetic_energy_and_motion": "Hf 99%"}, {"frequency_cm-1": 144, "symmetry": "B2g", "kinetic_energy_and_motion": "Hf 98%"}, {"frequency_cm-1": 186, "symmetry": "B3g", "kinetic_energy_and_motion": "Cr 86%"}, {"frequency_cm-1": 187, "symmetry": "Ag", "kinetic_energy_and_motion": "Cr 68%, Hf 16%, Si 16%"}, {"frequency_cm-1": 198, "symmetry": "B1g", "kinetic_energy_and_motion": "Cr 90%"}, {"frequency_cm-1": 207, "symmetry": "B2g", "kinetic_energy_and_motion": "Cr 91%"}, {"frequency_cm-1": 236, "symmetry": "Ag", "kinetic_energy_and_motion": "Cr 81%"}, {"frequency_cm-1": 267, "symmetry": "B2g", "kinetic_energy_and_motion": "Cr 97%"}, {"frequency_cm-1": 315, "symmetry": "B2g", "kinetic_energy_and_motion": "Si 96%; stretches Cr–Si"}, {"frequency_cm-1": 358, "symmetry": "Ag", "kinetic_energy_and_motion": "Si 73%, Cr 24%; stretches Cr–Si"}, {"frequency_cm-1": 364, "symmetry": "B1g", "kinetic_energy_and_motion": "Si 87%; stretches Cr–Si"}, {"frequency_cm-1": 366, "symmetry": "B3g", "kinetic_energy_and_motion": "Si 87%; stretches Cr–Si"}, {"frequency_cm-1": 368, "symmetry": "B2g", "kinetic_energy_and_motion": "Si 89%; stretches Cr–Si"}, {"frequency_cm-1": 375, "symmetry": "Ag", "kinetic_energy_and_motion": "Si 83%; stretches Cr–Si"}], "optical_modes_by_where_symmetry_allows_them": {"Raman": "6Ag + 3B1g + 6B2g + 3B3g", "infrared": "5B1u + 2B2u + 5B3u", "neither Raman nor infrared": "3Au"}}, "structure": {"cell": {"a": 6.634, "b": 3.645, "c": 7.854}, "sites": [["Hf", "4c", 0.034, 0.25, 0.1701], ["Cr", "4c", 0.1316, 0.25, 0.5587], ["Si", "4c", 0.2624, 0.25, 0.8638]], "relaxed_in": "r²SCAN", "starting_structure": "a calculated one from the Materials Project"}, "ground_state": {"method": "r²SCAN", "program": "dft", "energy_above_hull_meV_per_atom": 11, "magnetic_order": "antiferromagnetic"}, "notes_on_the_results": {"notes": ["In r²SCAN the crystal has no gap, so any laser would be in resonance.", "A separate calculation of its harmonic spectrum, by frozen waves, found no imaginary mode at its own wavevectors.", "The remaining notes are on the crystal's structure and ground state.", "The crystal lies 11 meV per atom above another structure of this formula, one built by analogy with a form of HfVSi, in space group P4/nmm."]}, "run_times": {"this_property": ["r²SCAN finite-difference Γ-point phonons with their ground state (12 atoms, 480 k-points, spin-polarised): 29 min on 16 vCPUs (AMD EPYC)."]}}